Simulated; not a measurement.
{"material": "amorphous SiO₂/largely crystalline HfO₂ with an oxide layer of 50% La and 50% Nb, at 10.9×10¹⁴ cations/cm²", "family": "thinner and thicker dipole layers between amorphous silica and largely crystalline hafnia", "design": {"dopant": "La", "codopant": "Nb", "share": 50, "cations": 12}, "added_cations_1e14_per_cm2": {"La": 5.44, "Nb": 5.44}, "method": "Learned potentials made this structure. NEP89 quenched the two films, and PET-MAD relaxed them, and then, with every mass set to 25 u, melted the middle of the stack at 5000 K, held it at 3200 K for 4.5 ps, cooled it to 1400 K in 9 ps and then to 100 K, and relaxed it. r²SCAN at 500 eV (PAW, Γ point, dipole correction) then relaxed it for up to 12 steps, towards 0.12 eV/Å. Atoms tagged 0 stayed where the potentials put them, and those tagged 2 moved as one body. The undoped stacks' and crystalline oxides' values were calculated beforehand in the DFT code, with the same PAW files. A threshold shift is the vacuum step of a blank, which is the same stack with a layer of HfO₂, less this stack's. The blank's layer has as many cations as this one. What HSE06 adds to the blank is taken from a blank with eight. No cell was tested for whether bonds still join the silica to the hafnia.", "check_against_measurements": "At this dose the method failed its check. With La, Al and Y, mean shifts from the blank were 0.37 V off, where predicting no shift gives 0.29, though the three came out in the measured order. From the stack with no layer, which wasn't the check's zero, they were 0.20 V off. The measured values were interpolated or scaled from other doses, and the other elements and quantities are unchecked at this one. Measured with La alone, in other stacks: −55 mV for each 10¹⁴/cm² (Suarez-Segovia et al., IEEE Electron Device Letters), and −0.35 V from a cap of unknown dose (Sato et al., VLSI Symposium 2008). No measured shift was compared for Nb.", "limits": "There is no silicon channel, gate metal or fixed charge, and the layer was put at the interface by hand. The potentials have no explicit long-range electrostatics. PET-MAD's energies favour large dipoles more than r²SCAN's do, so it probably exaggerates differences between layers. The slab's free faces can set its gap. The melt's height is fixed by an assumed volume for each oxide, which the added thickness mostly repeats.", "note": "This is one small glass. Its step scatters from glass to glass by 0.6 to 1.2 V, depending on the layer, so only the mean of many is a prediction. A state's shares are as the DFT code divides it among the atoms, and another division would give other shares.", "zero_of_the_shifts": "The blank only adds HfO₂ to HfO₂, which should shift nothing, yet its vacuum step lies 0.41 ± 0.05 V from that of the stack with no layer, for an unknown cause. So the zero of these shifts is unsure by about that much, and those from the blank were mostly more negative than the measured ones.", "threshold_shift_of_all_cells_V": {"mean": -0.447, "standard_error": 0.075, "cells": 128, "mean_from_the_stack_with_no_layer": -0.037}, "r2SCAN": {"vacuum_step_hafnia_less_silica_eV": 0.235, "slab_gap_eV": 3.122, "highest_filled_state_shares": {"O": 0.95, "Si": 0.0, "Hf": 0.04, "La": 0.0, "Nb": 0.0}, "lowest_empty_state_shares": {"O": 0.33, "Si": 0.0, "Hf": 0.05, "La": 0.02, "Nb": 0.6}, "threshold_shift_V": -2.158, "largest_force_left_eV_per_angstrom": 0.095, "dopants": {"La": {"effective_coordination_number": 5.25, "oxygen_bond_angstrom": 2.406, "share_of_its_oxygens_on_Si": 0.35, "share_of_its_oxygens_on_Hf": 0.52}, "Nb": {"effective_coordination_number": 4.84, "oxygen_bond_angstrom": 1.927, "share_of_its_oxygens_on_Si": 0.15, "share_of_its_oxygens_on_Hf": 0.56}}, "Si_O_Si_bridges": 42, "oxygens_on_one_Si": 12, "O_O_bonds": 0}, "structure_from_the_learned_potentials": {"cell_angstrom": [10.5, 10.5, 31.0], "elements": "O O O O O O Si O Si Si Si O O O O O Si Si Si O O O O O O Si Si Si O O O Si O O O O Si O O O O Si O O O O Si Si O O Si Si O O Si O O O O O Si Si Si Si O O O Si O O O Si O O Hf O O Hf Hf Hf O O O Hf O O O O Hf O O O Hf O O Hf O O O O Hf O Hf O O Hf O O O O O O Hf Hf Hf O Hf Hf O O O Hf Hf O Hf O O O Hf O Hf O O O O O O O O Hf Hf O O Hf O La O Nb La O O La O La O O O O Nb O O O O O La O O O O O O O La Nb O O Nb O Nb Nb", "tags": "010001100100101110101101100111011110100001101111011100001100000110101010222211121121122122122121222111221222211122111111122211121211212121222211111111111111111111111111111111111111", "positions_angstrom": [[2.609, 7.785, 8.168], [6.68, 3.896, 13.915], [5.663, 5.964, 8.385], [4.306, 8.141, 6.22], [8.296, 1.01, 6.057], [10.379, 7.672, 13.977], [9.567, 2.562, 11.283], [8.242, 5.737, 7.38], [5.286, 4.387, 8.319], [0.552, 2.368, 13.884], [10.488, 8.053, 6.334], [6.395, 3.799, 7.31], [3.121, 2.546, 11.442], [2.153, 3.563, 5.6], [5.134, 3.731, 9.755], [1.084, 9.738, 9.565], [1.707, 5.892, 11.022], [8.825, 5.439, 5.894], [1.264, 8.181, 8.993], [3.838, 4.085, 7.657], [4.691, 1.136, 10.003], [0.7, 5.723, 12.262], [0.274, 1.742, 5.89], [8.071, 2.717, 11.786], [8.76, 6.443, 12.332], [6.728, 1.001, 6.387], [0.624, 3.317, 6.134], [9.158, 0.824, 15.679], [7.819, 6.71, 9.697], [9.943, 0.987, 10.763], [6.477, 1.127, 8.015], [5.727, 0.241, 9.158], [3.886, 1.274, 14.783], [6.718, 10.008, 10.222], [2.43, 8.816, 13.008], [6.797, 8.0, 7.404], [0.84, 3.49, 9.25], [1.538, 8.068, 5.816], [9.853, 0.628, 8.084], [2.889, 5.972, 6.145], [6.051, 10.086, 5.963], [10.051, 6.187, 13.312], [1.367, 1.927, 9.308], [4.785, 4.361, 5.24], [8.2, 9.543, 12.49], [1.704, 4.676, 9.942], [4.529, 2.611, 10.739], [0.324, 0.685, 9.377], [9.567, 6.902, 5.596], [9.884, 3.485, 9.99], [6.786, 9.351, 11.724], [7.492, 6.439, 11.285], [9.976, 4.324, 5.564], [4.895, 9.647, 8.284], [7.15, 6.618, 8.197], [6.222, 2.207, 5.403], [2.296, 6.187, 14.606], [1.188, 7.285, 10.322], [7.487, 4.775, 5.131], [0.604, 3.731, 7.688], [3.409, 4.463, 6.123], [5.507, 8.925, 6.966], [6.265, 3.812, 5.689], [6.82, 3.612, 12.371], [7.608, 0.306, 15.453], [0.049, 7.833, 7.986], [0.046, 2.994, 12.465], [2.859, 7.511, 6.584], [6.788, 5.006, 11.495], [9.984, 9.557, 5.985], [6.558, 7.71, 11.679], [9.77, 0.587, 6.477], [8.847, 3.544, 23.855], [1.854, 8.795, 23.862], [7.097, 10.208, 24.34], [3.597, 1.149, 25.869], [0.102, 9.908, 22.236], [3.473, 0.495, 20.423], [1.955, 3.379, 21.699], [5.349, 2.296, 25.443], [0.213, 2.17, 22.006], [4.754, 1.657, 17.259], [3.602, 8.84, 25.82], [8.752, 8.443, 21.797], [0.318, 3.943, 17.295], [1.85, 6.073, 24.052], [7.1, 6.399, 25.865], [0.068, 4.722, 22.179], [7.099, 4.958, 24.339], [1.85, 3.545, 23.858], [5.72, 5.709, 19.588], [5.352, 3.542, 23.856], [3.598, 10.208, 24.344], [5.446, 10.28, 20.456], [8.849, 8.793, 23.859], [3.351, 0.327, 16.51], [0.1, 6.399, 25.867], [5.348, 0.821, 24.055], [7.099, 1.15, 25.865], [3.659, 2.219, 21.415], [0.022, 5.872, 20.458], [1.513, 3.4, 14.644], [8.848, 2.296, 25.44], [3.6, 3.59, 25.814], [1.748, 1.764, 19.862], [1.851, 7.544, 25.445], [1.849, 0.822, 24.054], [0.098, 1.15, 25.867], [3.601, 6.397, 25.865], [10.48, 7.326, 21.948], [7.344, 4.676, 22.247], [9.017, 4.552, 20.016], [0.099, 10.21, 24.343], [3.599, 4.958, 24.339], [8.859, 3.424, 21.732], [3.591, 7.13, 18.096], [5.367, 8.632, 21.79], [2.048, 3.222, 18.293], [9.0, 7.345, 19.68], [9.173, 1.155, 17.255], [1.353, 4.369, 19.97], [5.35, 7.545, 25.441], [1.849, 2.296, 25.443], [0.098, 8.841, 25.818], [2.186, 8.47, 18.438], [3.354, 4.752, 22.222], [3.726, 7.595, 21.484], [8.849, 0.82, 24.052], [1.863, 8.337, 21.761], [5.347, 8.793, 23.856], [0.215, 8.325, 15.969], [7.252, 9.781, 18.343], [5.35, 6.07, 24.05], [2.816, 4.508, 16.762], [7.097, 8.841, 25.815], [1.468, 7.227, 19.913], [7.099, 3.592, 25.817], [9.048, 1.867, 20.089], [0.096, 3.592, 25.814], [0.099, 4.96, 24.34], [8.85, 7.545, 25.444], [8.85, 6.072, 24.053], [6.997, 7.543, 21.641], [0.148, 0.71, 20.682], [5.638, 9.862, 12.74], [10.476, 9.659, 12.675], [9.695, 2.058, 14.764], [3.224, 7.166, 13.379], [5.01, 3.437, 15.406], [5.362, 9.902, 16.282], [7.254, 10.016, 22.195], [3.554, 0.607, 12.729], [3.44, 10.057, 18.508], [8.576, 3.284, 18.045], [0.787, 6.606, 16.812], [7.102, 2.113, 21.625], [10.056, 5.235, 14.604], [3.461, 9.999, 22.186], [1.152, 4.949, 15.865], [3.862, 3.86, 19.027], [8.936, 9.886, 20.259], [10.029, 10.053, 15.108], [3.166, 6.18, 11.687], [0.108, 9.099, 18.011], [6.628, 8.792, 14.762], [8.679, 8.035, 16.625], [2.046, 1.649, 17.109], [1.734, 9.73, 20.27], [5.612, 5.195, 16.789], [6.7, 1.739, 18.978], [2.088, 9.089, 16.36], [6.957, 2.557, 16.478], [5.337, 4.035, 21.298], [4.546, 5.507, 18.246], [4.85, 7.369, 14.115], [5.573, 2.614, 11.996], [6.453, 0.856, 17.152], [1.236, 0.96, 13.428], [8.791, 8.683, 18.398], [7.293, 0.696, 20.476]]}, "structure_after_r2SCAN": {"cell_angstrom": [10.5, 10.5, 31.0], "elements": "O O O O O O Si O Si Si Si O O O O O Si Si Si O O O O O O Si Si Si O O O Si O O O O Si O O O O Si O O O O Si Si O O Si Si O O Si O O O O O Si Si Si Si O O O Si O O O Si O O Hf O O Hf Hf Hf O O O Hf O O O O Hf O O O Hf O O Hf O O O O Hf O Hf O O Hf O O O O O O Hf Hf Hf O Hf Hf O O O Hf Hf O Hf O O O Hf O Hf O O O O O O O O Hf Hf O O Hf O La O Nb La O O La O La O O O O Nb O O O O O La O O O O O O O La Nb O O Nb O Nb Nb", "tags": "010001100100101110101101100111011110100001101111011100001100000110101010222211121121122122122121222111221222211122111111122211121211212121222211111111111111111111111111111111111111", "positions_angstrom": [[2.609, 7.785, 8.168], [6.995, 3.8, 13.819], [5.663, 5.964, 8.385], [4.306, 8.141, 6.22], [8.296, 1.01, 6.057], [10.506, 7.488, 13.789], [9.473, 2.451, 11.199], [8.242, 5.737, 7.38], [5.286, 4.387, 8.319], [0.533, 2.194, 13.77], [10.488, 8.053, 6.334], [6.395, 3.799, 7.31], [3.063, 2.462, 11.294], [2.153, 3.563, 5.6], [5.162, 3.673, 9.727], [1.084, 9.69, 9.577], [1.736, 5.79, 10.958], [8.825, 5.439, 5.894], [1.263, 8.136, 9.003], [3.838, 4.085, 7.657], [4.844, 1.091, 10.112], [0.704, 5.484, 12.136], [0.274, 1.742, 5.89], [7.91, 2.563, 11.485], [8.791, 6.297, 12.293], [6.728, 1.001, 6.387], [0.624, 3.317, 6.134], [9.312, 0.481, 15.574], [7.855, 6.698, 9.67], [9.919, 0.903, 10.705], [6.477, 1.127, 8.015], [5.788, 0.201, 9.166], [3.962, 1.036, 14.622], [6.807, 9.88, 10.127], [2.532, 8.695, 12.89], [6.797, 8.0, 7.404], [0.861, 3.424, 9.233], [1.538, 8.068, 5.816], [9.853, 0.628, 8.084], [2.889, 5.972, 6.145], [6.051, 10.086, 5.963], [10.114, 5.993, 13.226], [1.385, 1.861, 9.243], [4.785, 4.361, 5.24], [8.295, 9.413, 12.373], [1.757, 4.624, 9.838], [4.52, 2.602, 10.74], [0.332, 0.641, 9.361], [9.567, 6.902, 5.596], [9.91, 3.41, 9.967], [6.856, 9.27, 11.656], [7.533, 6.366, 11.249], [9.976, 4.324, 5.564], [4.895, 9.647, 8.284], [7.15, 6.618, 8.197], [6.222, 2.207, 5.403], [2.336, 6.04, 14.466], [1.185, 7.22, 10.317], [7.487, 4.775, 5.131], [0.604, 3.731, 7.688], [3.409, 4.463, 6.123], [5.507, 8.925, 6.966], [6.265, 3.812, 5.689], [6.857, 3.558, 12.274], [7.776, -0.043, 15.295], [0.049, 7.833, 7.986], [-0.197, 2.878, 12.481], [2.859, 7.511, 6.584], [6.801, 4.948, 11.396], [9.984, 9.557, 5.985], [6.602, 7.625, 11.667], [9.77, 0.587, 6.477], [9.012, 3.182, 23.649], [2.019, 8.433, 23.656], [7.262, 9.846, 24.134], [3.762, 0.787, 25.663], [0.258, 9.553, 22.018], [3.638, 0.151, 20.226], [2.111, 3.036, 21.503], [5.514, 1.934, 25.237], [0.384, 1.813, 21.819], [4.928, 1.354, 17.077], [3.768, 8.478, 25.614], [8.928, 8.107, 21.592], [0.482, 3.665, 17.146], [2.015, 5.711, 23.846], [7.265, 6.037, 25.658], [0.233, 4.377, 21.968], [7.264, 4.596, 24.133], [2.015, 3.183, 23.652], [5.863, 5.426, 19.42], [5.517, 3.18, 23.65], [3.764, 9.846, 24.138], [5.608, 9.944, 20.261], [9.014, 8.431, 23.652], [3.497, 0.037, 16.346], [0.266, 6.037, 25.661], [5.513, 0.459, 23.849], [7.265, 0.788, 25.659], [3.812, 1.877, 21.204], [0.191, 5.539, 20.248], [1.545, 3.227, 14.454], [9.013, 1.934, 25.234], [3.766, 3.229, 25.608], [1.904, 1.448, 19.657], [2.017, 7.182, 25.238], [2.015, 0.461, 23.848], [0.264, 0.789, 25.661], [3.766, 6.035, 25.659], [10.639, 6.977, 21.744], [7.514, 4.325, 22.037], [9.186, 4.219, 19.807], [0.264, 9.848, 24.137], [3.765, 4.596, 24.133], [9.03, 3.091, 21.533], [3.78, 6.838, 17.87], [5.52, 8.285, 21.584], [2.226, 2.915, 18.116], [9.187, 7.028, 19.442], [9.285, 0.707, 17.17], [1.53, 4.045, 19.772], [5.515, 7.183, 25.234], [2.014, 1.934, 25.236], [0.264, 8.479, 25.612], [2.353, 8.141, 18.238], [3.507, 4.402, 22.015], [3.884, 7.252, 21.284], [9.014, 0.458, 23.846], [2.021, 7.998, 21.56], [5.513, 8.431, 23.65], [0.394, 8.03, 15.79], [7.362, 9.42, 18.14], [5.515, 5.708, 23.844], [2.974, 4.238, 16.555], [7.262, 8.48, 25.609], [1.637, 6.897, 19.711], [7.264, 3.23, 25.611], [9.207, 1.544, 19.923], [0.262, 3.23, 25.608], [0.264, 4.598, 24.134], [9.015, 7.183, 25.238], [9.015, 5.71, 23.847], [7.172, 7.229, 21.436], [0.318, 0.378, 20.485], [5.714, 9.801, 12.644], [10.568, 9.474, 12.516], [9.797, 1.809, 14.776], [3.303, 7.034, 13.291], [5.269, 3.121, 15.23], [5.508, 9.59, 16.085], [7.431, 9.69, 21.99], [3.589, 0.458, 12.584], [3.614, 9.742, 18.308], [8.761, 2.927, 17.869], [0.988, 6.36, 16.742], [7.255, 1.779, 21.43], [10.124, 5.1, 14.55], [3.631, 9.652, 21.983], [1.297, 4.712, 15.749], [4.042, 3.544, 18.81], [9.089, 9.565, 20.034], [10.247, 9.796, 14.964], [3.198, 6.076, 11.592], [0.284, 8.803, 17.82], [6.812, 8.435, 14.641], [8.854, 7.756, 16.408], [2.185, 1.348, 16.932], [1.909, 9.399, 20.07], [5.809, 4.872, 16.628], [6.85, 1.402, 18.79], [2.262, 8.802, 16.163], [7.162, 2.198, 16.289], [5.491, 3.693, 21.105], [4.716, 5.21, 18.064], [4.946, 7.148, 13.999], [5.439, 2.744, 12.094], [6.609, 0.499, 16.988], [1.223, 0.846, 13.176], [8.964, 8.395, 18.2], [7.449, 0.356, 20.304]]}, "run_times": ["melt and quench of 2 cells with the learned potential PET-MAD, 64 runs (180 atoms): 2,250 to 5,180 s each on 4 vCPUs (AMD EPYC, Intel Xeon).", "r²SCAN relaxation, 128 runs (180 atoms): 137 to 967 s each on 16 vCPUs (AMD EPYC, Intel Xeon).", "HSE06 single point, 4 runs (180 atoms): 591 to 1,078 s each on 16 vCPUs (AMD EPYC, Intel Xeon)."]}